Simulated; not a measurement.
{"formula": "NaCu3Te2", "space_group": "R-3m", "property": "elastic stiffness", "method": {"name": "r²SCAN, from the stresses under strains of about 1% with the atoms relaxed, at 0 K", "program": "dft", "known_error": "In our tests of r²SCAN on semiconductors and insulators without moments, the bulk modulus was typically 6% from the measured one (167 crystals), and the shear modulus 4%, mostly too high (57)."}, "notes": ["The constants are the independent ones, in Voigt's notation, with x along a and y in the plane of a and b.", "The values leave out spin–orbit coupling.", "The remaining notes are on the crystal's structure and ground state.", "r²SCAN puts Cu's and Ag's filled d levels too high, so such a compound's gap is typically 0.6 to 1.1 eV too narrow, and can close.", "With spin–orbit coupling a gap in r²SCAN is usually too narrow, so it needn't be nearer the real one than the gap without."], "values": {"bulk_modulus_GPa": null, "shear_modulus_GPa": null, "young_modulus_GPa": null, "poisson_ratio": null, "elastically_stable": false, "elastic_constants_GPa": {"C11": 43.4, "C12": 97.9, "C13": 19.5, "C33": 63.9, "C44": -0.5, "C14": -30.2}, "density_g_per_cm3": 6.29}, "structure": {"cell": {"a": 4.246, "c": 23.777}, "sites": [["Na", "3a", 0, 0, 0], ["Cu", "3b", 0, 0, 0.5], ["Cu", "6c", 0, 0, 0.1338], ["Te", "6c", 0, 0, 0.2458]], "relaxed_in": "r²SCAN", "starting_structure": "a calculated one from the Materials Project"}, "ground_state": {"method": "r²SCAN", "program": "dft", "energy_above_hull_meV_per_atom": 59, "magnetic_order": "none"}, "notes_on_the_results": {"notes": ["The crystal is mechanically unstable, and has no moduli: a strain in the proportions ε₅ = 0.7, ε₆ = 1 lowers its energy.", "The remaining notes are on the crystal's structure and ground state.", "The crystal's relaxation began in space group R3m with 6 atoms in the primitive cell, and ended within 0.03 Å of the higher symmetry of space group R-3m.", "Another structure of this formula, one from Alexandria in space group C2/m, lies 24 meV per atom below the crystal."]}, "run_times": {"this_property": ["r²SCAN relaxation in a fixed cell for the elastic constants, 5 runs (6 atoms, 400 k-points): from 16 s (1 step) to 84 s (6 steps) on 4 vCPUs, summing to 3.9 min.", "r²SCAN single point for the elastic constants (6 atoms, 400 k-points): 11 s on 4 vCPUs (Intel Xeon 6975P-C).", "Together these used 16 vCPU-minutes."]}}